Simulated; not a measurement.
{"film": "Ni2Si", "face": "δ-Ni₂Si(100)", "precursor": "NiCp2", "co_reactants": ["Si3H8"], "abbreviations": {"CpH": "cyclopentadiene, C5H6", "Cp": "cyclopentadienyl, C5H5"}, "about": "A calculated cycle of thermal atomic layer deposition (ALD), in growth on one face of the film itself, so it says nothing of nucleation on another material. Its values are calculated, and use a measurement only where they say so. The precursor and the process may never have been tried, and volatility wasn't calculated. * marks an adsorbed species, (g) a gas and (s) a solid. Formulas show which atoms are joined, and no multiple bonds.", "caveat": "In rev-vdW-DF2's tests of this slab with Cl, CO and an adatom, a finer k-mesh than the energies' moved an energy of adsorption by up to 0.007 eV (0.5%), a wider cell (where the site was the same) by 0.009 eV (0.7%), and more held layers by 0.07 eV (5.0%), where the percentages are of those energies' mean size. The film is taken to be this form of the crystal, though it may grow in another, or be amorphous.", "series": ["Thermal ALD on δ-Ni₂Si(100) with Si3H8, in which the metal's precursor changes", "Thermal ALD on δ-Ni₂Si(100) from NiCp2, in which the co-reactant changes", "Thermal ALD from NiCp2 and Si3H8, in which the film or its face changes"], "conditions": "NiCp2 at 10 Pa for 2 s, then Si3H8 at 100 Pa for 10 s, each followed by 5 s in vacuum.", "method": {"slab": "The slab was cut from the crystal at rev-vdW-DF2's lattice (a = 5.016, b = 3.715, c = 7.040 Å), and is 6.9 Å thick, with its lowest 44% of atoms held and Ni outermost. In rev-vdW-DF2 it had the lowest surface energy, by only 1 to 3%, of 57 endings of 9 low-index faces that aren't polar, each in its smallest cell, at chemical potentials midway between those of the film's equilibria with its two neighbouring solids.", "dft": "Plane-wave PAW DFT in our DFT code. Each adsorbed fragment and each step was calculated alone on a slab about 11 to 14 Å wide. Learned potentials proposed poses and paths, and rev-vdW-DF2 gave the structures and the adsorbates' harmonic vibrations. r²SCAN+rVV10, optB88-vdW and RPBE are single points on those. optB88-vdW is close kin to rev-vdW-DF2, so their agreement shows little. RPBE has no dispersion, and can leave a molecule unbound on those structures, which acts as a false barrier to its landing, so its kinetics means little for bulky precursors.", "network": "The steps were listed by rule: the loss of each ligand, the scissions of small fragments, chosen transfers of H and of ligands, and the ways to volatile products. A step outside that list may be faster. A metal complex or silane that any of our cycles doses is taken only in the pose in which it lands, even where a step makes it on the face. Some have a form that is lower by 0.2 to about 2 eV, so such a step can be far too slow. A larger ligand breaks down only by the one or two routes that a rough search with the learned potential PET-MAD found easiest, and takes H in one order. That choice matters: for one Ru precursor, adding other cycles' carbon fragments cut the growth 7 to 600 times, and the precursor's own deposition thousands of times.", "rates": "Harmonic transition-state theory, on the adsorbates' own modes less a saddle's lowest, with those under 50 cm⁻¹ raised to that, and ideal gases with their full entropy. There's no tunnelling, and equivalent paths count once. Diffusion and a molecule's landing in its adsorbed state are assumed to have no barrier. An atom joins or leaves a solid, with no barrier, as a bare adatom. On a flat face a lone one usually lies well above the solid, so the last ligand may leave more easily at a real step or island. A metal atom can also do so with one of the face's O, as at a kink, and in a further run with one halogen. Either can give etching, which may or may not be real. Where DFT's layers of a compound film's own elements, or of Al or Zn, gather into islands, atoms also pass straight between those and the solids, which can speed etching as well as growth, though a step's values are a lone adatom's. Other atoms first have to leave theirs.", "simulation": "Our own mean-field rate equations, with 15 sites a nm² and nothing fitted to measurements, ran from the clean face for up to 100 cycles. Residues can go on building up for thousands, so even a growth that isn't marked as still changing may later fall, or stop. By-products never return, one with a metal, Si or B but no C or H leaves no faster than its vapour pressure in that functional allows (where it isn't also a reactant, and the calculated solids and 100 Pa of O2 can make it up; RPBE's is often many powers of ten above the others', and can give false etching), and the face keeps its structure. In a cycle, residues stay on top and block the face, and a solid that their chemical potentials favour is only noted. The precursor was also run by itself, on the steps that all its cycles on this face share, and once more with its metal's carbides, nitrides, oxides and phosphides free to grow and one atomic layer of the film within reach. Any carbon of its own can also become graphite, with no barrier, in a third such run, and in no other. In those three its own O, and its N except on a nitride, are crowded as its other fragments are. No other solid has a surface of its own, so the model can miss the growth of an oxide that ends a real window. The cycles ended sooner only where they repeated exactly, or were very slow to integrate. Any others are marked as still changing if their deposit varied by over 5% plus 0.005 atoms a nm² in the last 30, unless they swing. A swing's mean can depend on the time steps. The metal and each calculated compound of the film's two elements can grow, with no barrier to nucleation or to mixing, though a bare metal atom reaches a compound only through its pure solid, and one atomic layer of the earlier film can react in each cycle, or in the whole of a reactant's run by itself. Many windows rest on that depth. Si or B that nothing takes up stays adsorbed, so its dose limits itself by assumption. Bare foreign adatoms that are under 1e-20 a site name no solid, unless the face also holds islands of them, or bare carbon chains.", "crowding": "A fragment's binding weakens as in DFT's layers of it, or of one with the same two or more atoms other than H, and steeply beyond the densest, which a small cell can make too sharp for a large ligand. Any other, and NH3, is raised by the layer's spreading pressure times its van der Waals footprint, and if it's volatile by at most its binding. Any attraction in DFT's layers is left out, unless single atoms gather into islands. A gas with a calculated vapour pressure counts as volatile above 1e-4 Pa, a sharp switch that can itself start or stop the growth. Only this cycle's own layers lend their curves, so another cycle on this face may crowd the same fragment differently. A molecule that may lie on top of the layer takes almost no room, so one that evaporates slowly can pile up past a layer. A metal complex's saddle is raised as its reactants are, and any other by the mean of its two sides. There are no hydrogen bonds between unlike species, so NH3 and H2O are hindered too much. In 5678 of our rev-vdW-DF2 calculations of a fragment or a saddle in a layer of another, made after this rule was chosen, the mean rise was 0.52 eV, and 0.80 eV by this rule, whose mean error was 0.50 eV (77% of the rises' mean size). 40% of those layers were of O, CO, Cl or F, and 75% on pure metals. A full layer can jam, since a step's products need their whole size in it, which can give a false lack of growth. Growth can be very sensitive to those sizes: making one residue 7% smaller cut one cycle's a hundredfold, and giving fragments that differ only in H their own sizes, in place of one, moved some onsets by over 200 K, in several functionals alike. The model also assumes that H crowds only H, that bare metal atoms crowd only each other, that a co-reactant's own O, N, halogen, Si, B, Al or Zn species crowd only each other (but for O beside a halide or oxide precursor), and that all the rest crowd each other. In DFT's layers those groups do crowd each other. The assumption stands in for a real layer's defects and for reactions on top of it, so the groups' amounts can add up to more than a real face holds. One further run has a single group. Where a layer was calculated in two cells, and its lone fragment binds more strongly in the wider one than in the narrower, that gain is left out, as is any smaller repulsion."}, "checks_against_measurements": ["This model missed our pass mark against published processes (70% of each outcome right, and temperatures within 50 K, better than guessing their median and 75% in order). So did an earlier version, whose cases guided its changes. It ran at its own doses, on flat faces, and is fitted to no case, but wasn't built blind to any. Growth counted, self-limited or not, at any temperature that the paper tried, unless one foreign solid stayed favoured. The figures are rev-vdW-DF2's. Its new cases are too few for a pass. Of 6 processes that grew the metal, it grew it in 3, but all of those are just old cases with one more dose. In 6 that grew an oxide or a nitride, it grew no metal, but nothing else either. For 7 precursors, its temperatures of decomposition were a mean 219 K from the published ones (42% of the absolute temperature; +162 K with its sign), or 120 K (23%; +40 K) if their carbon can become graphite, against 85 K for guessing their median. Many of the published ones are only upper bounds, and one is disputed. On the old cases, which are no test of the changes, it grew the metal in 19 of the 24 that did (RPBE in 4, and rev-vdW-DF2 in 2 if every adsorbate crowds every other), and wrongly in 3 of the 11 that didn't. It was off by 78 K (16%; +58 K) in 18 lowest reported temperatures of growth, against 47 K for guessing, and by 267 K (50%; +255 K) in 8 of decomposition, or 126 K (24%; +37 K) with graphite, against 86 K. Temperatures outside 50 to 650 °C count as those ends, and without graphite 9 of the 15 precursors didn't decompose below 650 °C. Most of the processes that grew the metal burn the ligands of Ru, Rh or Ir, and none confirms the model's growth from a chloride, or of a silicide or an aluminide.", "Against the tabulated enthalpies of 26 whole reactions of 12 precursors (halides, carbonyls and RuO₄), for each molecule of precursor, the mean absolute error was 1.57 eV (47% of the mean size) in rev-vdW-DF2, 1.59 (47%) in r²SCAN+rVV10, 1.94 (57%) in optB88-vdW and 1.76 (52%) in RPBE. Every one was too far uphill in every method, so the methods' spread doesn't show this error. VASP repeated three of them in all but RPBE, and was a further 0.05 to 0.36 eV uphill (2% to 13% of the error). In rev-vdW-DF2, 93 differences between them of over 0.3 eV (5.1 on average) were 15% off, and 95% had the right sign. So rev-vdW-DF2 missed our pass mark (0.5 eV and 15%). For 3 that burn two precursors' ligands, the mean absolute error was 5.53 eV (8.9% of the mean size) in rev-vdW-DF2, 4.46 (7.1%) in r²SCAN+rVV10, 5.67 (9.1%) in optB88-vdW and 4.88 (7.8%) in RPBE. So rev-vdW-DF2 missed our pass mark (the same).", "Against 15 barriers of small molecules on Ru, Rh, Ir and NiAl, derived from measurements (three are those of functionals that match molecular beams, one of them RPBE), the mean absolute error was 0.41 eV (46% of the mean size) in rev-vdW-DF2, 0.50 (55%) in r²SCAN+rVV10, 0.35 (39%) in optB88-vdW and 0.16 (18%) in RPBE. On average rev-vdW-DF2 put the 7 from the gas 0.56 eV (77%) too low, the 5 splittings on the surface 0.29 eV (31%) too low and the 3 recombinations 0.28 eV (22%) too high. In rev-vdW-DF2, 29 differences between them of over 0.2 eV (0.87 on average) were 58% off, and 86% had the right sign. So rev-vdW-DF2 missed our pass mark (0.2 eV and 25%, with differences under 50% off and 85% right in sign). RPBE met it. Trends between faces are barely tested. No measured case had a halogen, a precursor or a large ligand, or was on Mo or a silicide.", "Against 9 binding energies of H, O and small molecules on Ru, Rh and Ir, derived from measurements, the mean absolute error was 0.33 eV (29% of the mean size) in rev-vdW-DF2, 0.49 (43%) in r²SCAN+rVV10, 0.33 (29%) in optB88-vdW and 0.29 (25%) in RPBE. In rev-vdW-DF2, all of them were too strong. RPBE's error is mostly that of NH₃ and two alkanes, which it binds too weakly or not at all. In rev-vdW-DF2, 7 differences between them of over 0.2 eV (0.61 on average) were 25% off, and 100% had the right sign. So rev-vdW-DF2 missed our pass mark (0.2 eV and 25%, with differences under 50% off and 85% right in sign). Trends between faces are barely tested. No measured case had a halogen, a precursor or a large ligand, or was on Mo or a compound."], "this_network": {"fragments": 59, "steps": {"with a saddle": 74, "with no saddle on their lowest proposed path": 2, "with an estimated top": 3}, "layers": 12}, "how_steps_are_given": "Each functional's list is the reaction energy and the barrier (electronic, in eV), and log10 of the rate constant per second at 200, 300 and 400 °C. All are for the bare face, and count from reactants that lie apart, so crowding changes them. A rate is the constant times each reactant's coverage, and a landing's is for one site at its dose's pressure. The bonds and the prefactor are rev-vdW-DF2's, and the prefactor goes with the electronic barrier at 300 °C. The lists of fastest steps rank only scissions, chosen transfers and desorption, and not additions or most other reverse steps, which may be faster.", "cycle": {"simulation": "rev-vdW-DF2's at 400 °C", "outcome": "no growth of Ni2Si, with solid C favoured", "route": "A closed route for one unit of film, which doesn't run at any useful rate. It's pieced together from the commonest steps in any of that simulation's cycles, with a preference for taking up a co-reactant and for ordinary by-products.", "net": {"reaction": "2 NiCp2(g) + Si3H8(g) → Ni2Si(s) + 2 cyclo[CH(SiH3)CHCHCHCH](g) + 2 CpH(g)", "electronic energy, and free energy at 200, 300 and 400 °C with each gas at 1 bar, in eV": {"rev-vdW-DF2": [-3.82, -4.26, -4.38, -4.48], "r²SCAN+rVV10": [-3.05, -3.49, -3.6, -3.71], "optB88-vdW": [-3.64, -4.08, -4.2, -4.3], "RPBE": [-3.31, -3.75, -3.87, -3.97]}, "agreement": "The functionals agree on the sign at 300 °C, where they differ by up to 0.78 eV, or 19% of its mean size.", "by_other_methods": {"about": "Enthalpy at 298 K, partly from measurement. The gases and the solid's free atoms are in each method, in Gaussians, with rev-vdW-DF2's vibrations. The atoms condense by their elements' measured enthalpies of sublimation (CRC Handbook, 2000), and a compound forms from its elements in rev-vdW-DF2. It has no spin–orbit coupling, whose lowering of a heavy atom would put deposition further downhill. No rate or simulation uses it. Against the tabulated enthalpies of 12 reductions of gaseous halides and oxides by H₂, the mean absolute error was 0.46 eV (20% of the mean size) in ωB97M-V, 0.55 (23%) in ωB97M(2) and 0.35 (15%) in CCSD(T). So ωB97M-V missed our pass mark (0.5 eV and 15%). On the 26 reactions by which the slabs' methods were checked, the mean absolute error was 0.72 eV (21% of the mean size) in ωB97M-V, 0.85 (25%) in ωB97M(2) and 0.32 (9.4%) in CCSD(T). On the 3 that burn ligands, the mean absolute error was 1.68 eV (2.7% of the mean size) in ωB97M-V, 1.68 (2.7%) in ωB97M(2) and 0.32 (2.1%) in CCSD(T) (on the 1 that gave a value). No scored case had Rh or Ir. The double hybrid ωB97M(2) can break down on Ni and Co complexes: it gives 4.0 eV for Ni(CO)4 → Ni + 4 CO, over twice CCSD(T)'s 1.9. No scored case had Co.", "enthalpy_at_25_°C_eV": {"CCSD(T)": -2.46, "ωB97M-V": -3.72, "ωB97M(2)": -1.87}}}, "doses": [{"dose": "NiCp2", "sum": "2 NiCp2(g) + 5 Si* → Ni2Si(s) + 4 cyclo[CH(Si)CHCHCHCH]*", "steps": [{"step": "NiCp2(g) → NiCp2*", "times": "2", "rev-vdW-DF2": [-1.74, 0.0, 3.8, 3.7, 3.7], "r²SCAN+rVV10": [-1.61, 0.0, 3.8, 3.7, 3.7], "optB88-vdW": [-1.68, 0.0, 3.8, 3.7, 3.7], "RPBE": [-0.43, 0.0, 2.8, 2.1, 1.7]}, {"step": "NiCp2* → Ni(Cp)* + (Cp)*", "times": "2", "note": "Its top is the highest of several saddles.", "rev-vdW-DF2": [-2.47, 0.64, 7.1, 8.1, 8.8], "r²SCAN+rVV10": [-2.49, 0.71, 6.3, 7.5, 8.3], "optB88-vdW": [-2.37, 0.72, 6.3, 7.5, 8.3], "RPBE": [-1.6, 1.12, 2.0, 3.9, 5.2], "bonds_at_the_saddle": "Ni–C 2.04 Å", "log10_prefactor": 13.8}, {"step": "Ni(Cp)* → Ni* + (Cp)*", "times": "2", "rev-vdW-DF2": [0.34, 0.6, 6.6, 7.8, 8.6], "r²SCAN+rVV10": [0.47, 0.65, 6.0, 7.3, 8.2], "optB88-vdW": [0.32, 0.58, 6.8, 7.9, 8.7], "RPBE": [0.31, 0.54, 7.2, 8.2, 9.0], "bonds_at_the_saddle": "Ni–C 2.86 Å", "log10_prefactor": 13.0}, {"step": "(Cp)* + Si* → cyclo[CH(Si)CHCHCHCH]*", "times": "4", "rev-vdW-DF2": [-0.32, 0.34, 8.3, 9.0, 9.5], "r²SCAN+rVV10": [-0.57, 0.21, 9.8, 10.2, 10.5], "optB88-vdW": [-0.26, 0.37, 8.0, 8.7, 9.3], "RPBE": [-0.25, 0.37, 8.0, 8.7, 9.3], "bonds_at_the_saddle": "Si–C 2.94 Å", "log10_prefactor": 12.0}, {"step": "Ni* → Ni(s)", "times": "2", "reaction_energy_eV": {"rev-vdW-DF2": -0.06, "r²SCAN+rVV10": -0.2, "optB88-vdW": -0.02, "RPBE": 0.08}}, {"step": "2 Ni(s) + Si* → Ni2Si(s)", "reaction_energy_eV": {"rev-vdW-DF2": -1.16, "r²SCAN+rVV10": -1.23, "optB88-vdW": -1.06, "RPBE": -1.04}}]}, {"dose": "Si3H8", "sum": "4 cyclo[CH(Si)CHCHCHCH]* + Si3H8(g) → 2 cyclo[CH(SiH3)CHCHCHCH](g) + 2 CpH(g) + 5 Si*", "steps": [{"step": "cyclo[CH(Si)CHCHCHCH]* → (Cp)* + Si*", "times": "2", "rev-vdW-DF2": [0.32, 0.67, 6.6, 7.9, 8.7], "r²SCAN+rVV10": [0.57, 0.78, 5.4, 6.9, 7.9], "optB88-vdW": [0.26, 0.63, 7.0, 8.2, 9.0], "RPBE": [0.25, 0.62, 7.1, 8.3, 9.1], "bonds_at_the_saddle": "Si–C 2.94 Å", "log10_prefactor": 13.7}, {"step": "Si3H8(g) → Si3H8*", "rev-vdW-DF2": [-3.5, 0.0, 4.9, 4.9, 4.8], "r²SCAN+rVV10": [-3.94, 0.0, 4.9, 4.9, 4.8], "optB88-vdW": [-3.22, 0.0, 4.9, 4.9, 4.8], "RPBE": [-2.22, 0.0, 4.9, 4.9, 4.8]}, {"step": "Si3H8* → SiH3SiH2SiH2* + H*, with no saddle by assumption", "note": "Many starts of Si3H8* fell apart as they relaxed on the learned potential PET-MAD, so the simulation lets it split and rejoin with no saddle, beside any path that has one. DFT didn't test that.", "reaction_energy_eV": {"rev-vdW-DF2": -0.68, "r²SCAN+rVV10": -0.74, "optB88-vdW": -0.48, "RPBE": -0.65}}, {"step": "SiH3SiH2SiH2* → SiH2SiH2* + SiH3*", "rev-vdW-DF2": [-0.64, 0.18, 10.9, 11.2, 11.4], "r²SCAN+rVV10": [-0.84, 0.11, 11.6, 11.8, 11.9], "optB88-vdW": [-0.59, 0.23, 10.3, 10.7, 11.0], "RPBE": [-0.49, 0.28, 9.8, 10.3, 10.6], "bonds_at_the_saddle": "Si–Si 3.46 Å", "log10_prefactor": 12.7}, {"step": "SiH2SiH2* → 2 SiH2*", "rev-vdW-DF2": [0.06, 0.53, 7.5, 8.4, 9.1], "r²SCAN+rVV10": [-0.06, 0.48, 7.9, 8.8, 9.4], "optB88-vdW": [0.18, 0.58, 7.0, 8.0, 8.8], "RPBE": [0.16, 0.58, 7.0, 8.0, 8.8], "bonds_at_the_saddle": "Si–Si 2.90 Å", "log10_prefactor": 13.1}, {"step": "SiH3* → SiH2* + H*", "rev-vdW-DF2": [0.37, 0.37, 9.9, 10.5, 11.0], "r²SCAN+rVV10": [0.43, 0.43, 9.4, 10.1, 10.7], "optB88-vdW": [0.39, 0.41, 9.6, 10.3, 10.8], "RPBE": [0.35, 0.37, 9.9, 10.5, 11.0], "bonds_at_the_saddle": "Si–H 2.37 Å", "log10_prefactor": 13.8}, {"step": "SiH2* → SiH* + H*", "times": "3", "rev-vdW-DF2": [0.03, 0.34, 10.3, 10.8, 11.2], "r²SCAN+rVV10": [0.02, 0.41, 9.5, 10.2, 10.7], "optB88-vdW": [0.06, 0.37, 9.9, 10.5, 10.9], "RPBE": [-0.06, 0.3, 10.6, 11.1, 11.5], "bonds_at_the_saddle": "Si–H 2.30 Å", "log10_prefactor": 13.8}, {"step": "SiH* → Si* + H*", "times": "3", "rev-vdW-DF2": [-0.02, 0.22, 11.4, 11.7, 12.0], "r²SCAN+rVV10": [0.17, 0.29, 10.7, 11.1, 11.5], "optB88-vdW": [0.01, 0.29, 10.7, 11.2, 11.5], "RPBE": [-0.05, 0.37, 9.9, 10.5, 10.9], "bonds_at_the_saddle": "Si–H 1.91 Å", "log10_prefactor": 13.7}, {"step": "cyclo[CH(Si)CHCHCHCH]* + H* → cyclo[CH(SiH)CHCHCHCH]*", "times": "2", "rev-vdW-DF2": [0.16, 0.22, 11.0, 11.4, 11.7], "r²SCAN+rVV10": [0.19, 0.26, 10.5, 11.0, 11.3], "optB88-vdW": [0.14, 0.2, 11.1, 11.5, 11.7], "RPBE": [0.19, 0.23, 10.7, 11.1, 11.4], "bonds_at_the_saddle": "Si–H 2.21 Å", "log10_prefactor": 13.3}, {"step": "cyclo[CH(SiH)CHCHCHCH]* + H* → cyclo[CH(SiH2)CHCHCHCH]*", "times": "2", "rev-vdW-DF2": [-0.12, 0.13, 11.7, 11.9, 12.1], "r²SCAN+rVV10": [-0.07, 0.15, 11.5, 11.7, 11.9], "optB88-vdW": [-0.18, 0.11, 11.8, 12.0, 12.2], "RPBE": [-0.06, 0.15, 11.5, 11.7, 11.9], "bonds_at_the_saddle": "Si–H 2.16 Å", "log10_prefactor": 13.0}, {"step": "cyclo[CH(SiH2)CHCHCHCH]* + H* → cyclo[CH(SiH3)CHCHCHCH]*", "times": "2", "rev-vdW-DF2": [0.18, 0.2, 10.6, 11.2, 11.5], "r²SCAN+rVV10": [0.2, 0.22, 10.4, 11.0, 11.4], "optB88-vdW": [0.02, 0.05, 12.3, 12.5, 12.6], "RPBE": [0.12, 0.14, 11.3, 11.7, 11.9], "bonds_at_the_saddle": "Si–H 2.08 Å", "log10_prefactor": 12.9}, {"step": "cyclo[CH(SiH3)CHCHCHCH]* → cyclo[CH(SiH3)CHCHCHCH](g)", "times": "2", "rev-vdW-DF2": [3.08, 3.08, -13.2, -7.5, -3.5], "r²SCAN+rVV10": [3.48, 3.48, -17.5, -11.0, -6.5], "optB88-vdW": [2.86, 2.86, -10.8, -5.5, -1.8], "RPBE": [1.58, 1.58, 2.8, 5.7, 7.7], "log10_prefactor": 19.6}, {"step": "(Cp)* + H* → CpH*", "times": "2", "rev-vdW-DF2": [-0.37, 0.68, 5.1, 6.4, 7.3], "r²SCAN+rVV10": [-0.43, 0.64, 5.4, 6.7, 7.5], "optB88-vdW": [-0.43, 0.73, 4.6, 5.9, 6.9], "RPBE": [-0.46, 0.71, 4.7, 6.1, 7.0], "bonds_at_the_saddle": "C–H 1.59 Å", "log10_prefactor": 12.3}, {"step": "CpH* → CpH(g)", "times": "2", "rev-vdW-DF2": [2.15, 2.15, -4.3, -0.4, 2.2], "r²SCAN+rVV10": [2.41, 2.41, -7.1, -2.7, 0.3], "optB88-vdW": [2.06, 2.06, -3.3, 0.3, 2.9], "RPBE": [0.99, 0.99, 8.1, 9.8, 10.9], "log10_prefactor": 18.5}]}]}, "competing_reactions": {"fastest_steps_of_each_reactant_and_ligand": {"NiCp2*": [{"step": "NiCp2* → Ni(Cp)* + (Cp)*", "values": "as above"}, {"step": "NiCp2* → Ni(cyclo[CCHCHCHCH])(Cp)* + H*", "rev-vdW-DF2": [-2.35, 0.97, 4.0, 5.6, 6.8], "r²SCAN+rVV10": [-2.51, 1.0, 3.7, 5.4, 6.6], "optB88-vdW": [-2.1, 1.02, 3.5, 5.2, 6.4], "RPBE": [-1.34, 1.12, 2.4, 4.3, 5.7], "bonds_at_the_saddle": "C–H 1.98 Å", "log10_prefactor": 14.2}, {"step": "NiCp2* + H* → Ni(Cp)* + CpH*", "note": "Its top isn't a converged saddle, but is held where a learned potential's was.", "rev-vdW-DF2": [-2.84, 1.0, 3.3, 4.8], "r²SCAN+rVV10": [-2.92, 1.03, 3.2, 5.1, 6.4], "optB88-vdW": [-2.81, 1.17, 1.8, 3.9, 5.4], "RPBE": [-2.06, 1.32, 0.2, 2.6, 4.3], "log10_prefactor": 14.2}, {"step": "NiCp2* → NiCp2(g)", "rev-vdW-DF2": [1.74, 1.74, 0.0, 3.1, 5.3], "r²SCAN+rVV10": [1.61, 1.61, 1.4, 4.3, 6.3], "optB88-vdW": [1.68, 1.68, 0.7, 3.7, 5.7], "RPBE": [0.43, 0.43, 13.0, 13.1, 13.1], "log10_prefactor": 18.4}], "Si3H8*": [{"step": "Si3H8* → SiH3SiH2* + SiH3*", "note": "Its lowest proposed path had no saddle. Any further barrier is the height of a pose on that path over the lowest one.", "rev-vdW-DF2": [-1.29, 0.0, 13.0, 13.1, 13.1], "r²SCAN+rVV10": [-1.56, 0.0, 13.0, 13.1, 13.1], "optB88-vdW": [-1.07, 0.0, 13.0, 13.1, 13.1], "RPBE": [-1.13, 0.0, 13.0, 13.1, 13.1], "log10_prefactor": 13.1}, {"step": "Si3H8* → SiH3SiH2SiH2* + H*", "rev-vdW-DF2": [-0.68, 0.02, 13.0, 13.1, 13.1], "r²SCAN+rVV10": [-0.74, 0.02, 13.0, 13.1, 13.1], "optB88-vdW": [-0.48, 0.03, 12.9, 13.0, 13.0], "RPBE": [-0.65, 0.03, 13.0, 13.0, 13.0], "bonds_at_the_saddle": "Si–H 2.10 Å", "log10_prefactor": 13.3}, {"step": "Si3H8* → SiH3SiHSiH3* + H*", "rev-vdW-DF2": [-0.78, 0.49, 8.8, 9.7, 10.3], "r²SCAN+rVV10": [-0.99, 0.52, 8.5, 9.4, 10.1], "optB88-vdW": [-0.46, 0.48, 8.9, 9.8, 10.4], "RPBE": [-0.66, 0.29, 10.9, 11.4, 11.8], "bonds_at_the_saddle": "Si–H 2.59 Å", "log10_prefactor": 14.0}, {"step": "Si3H8* → Si3H8(g)", "rev-vdW-DF2": [3.5, 3.5, -18.2, -11.7, -7.2], "r²SCAN+rVV10": [3.94, 3.94, -22.9, -15.6, -10.5], "optB88-vdW": [3.22, 3.22, -15.2, -9.2, -5.1], "RPBE": [2.22, 2.22, -4.6, -0.5, 2.4], "log10_prefactor": 19.0}], "(Cp)*": [{"step": "(Cp)* → cyclo[CCHCHCHCH]* + H*", "rev-vdW-DF2": [0.65, 1.02, 2.5, 4.3, 5.6], "r²SCAN+rVV10": [0.5, 0.87, 4.2, 5.7, 6.7], "optB88-vdW": [0.74, 1.11, 1.6, 3.5, 4.9], "RPBE": [0.62, 1.07, 2.0, 3.9, 5.2], "bonds_at_the_saddle": "C–H 1.82 Å", "log10_prefactor": 13.3}, {"step": "(Cp)* → CHCHCHCHCH*", "rev-vdW-DF2": [0.86, 1.07, 1.0, 2.9, 4.3], "r²SCAN+rVV10": [0.86, 1.11, 0.6, 2.6, 4.0], "optB88-vdW": [0.87, 1.1, 0.7, 2.7, 4.1], "RPBE": [0.92, 1.13, 0.4, 2.4, 3.9], "bonds_at_the_saddle": "C–C 2.09 Å", "log10_prefactor": 12.4}]}, "the_precursor_alone": {"about": "One dose and purge of the precursor on the clean face at 400 °C, in rev-vdW-DF2's simulation.", "gases_given_off_less_taken_up_per_nm2": {"H2(g)": 3.5, "NiCp2(g)": -1.9, "C2H2(g)": 0.02}, "left_on_each_nm2": {"cyclo[CCCHCHCH]*": 2.9, "cyclo[CH(Si)CHCHCHCH]*": 0.53, "CHCHC*": 0.42, "C2*": 0.4, "Ni*": 0.35}, "one_of_its_routes": "12/7 Ni2Si(s) + NiCp2(g) → 1/7 Ni31Si12(s) + 2 cyclo[CCCHCHCH]* + 2 H2(g)", "steps": [{"step": "NiCp2(g) → NiCp2*", "values": "as above"}, {"step": "NiCp2* → Ni(Cp)* + (Cp)*", "values": "as above"}, {"step": "Ni(Cp)* → Ni(cyclo[CCHCHCHCH])* + H*", "times": "2", "rev-vdW-DF2": [0.58, 0.79, 6.1, 7.2, 8.1], "r²SCAN+rVV10": [0.54, 0.74, 6.5, 7.6, 8.4], "optB88-vdW": [0.72, 0.96, 4.2, 5.8, 6.8], "RPBE": [0.68, 0.96, 4.2, 5.7, 6.8], "bonds_at_the_saddle": "C–H 1.91 Å", "log10_prefactor": 14.2}, {"step": "Ni(cyclo[CCHCHCHCH])* → Ni* + cyclo[CCHCHCHCH]*", "times": "2", "rev-vdW-DF2": [0.41, 0.71, 4.7, 6.1, 7.0], "r²SCAN+rVV10": [0.43, 0.78, 4.0, 5.4, 6.5], "optB88-vdW": [0.34, 0.64, 5.4, 6.7, 7.5], "RPBE": [0.25, 0.64, 5.5, 6.7, 7.6], "bonds_at_the_saddle": "Ni–C 3.31 Å", "log10_prefactor": 12.3}, {"step": "Ni* + (Cp)* → Ni(Cp)*", "rev-vdW-DF2": [-0.34, 0.25, 9.7, 10.2, 10.6], "r²SCAN+rVV10": [-0.47, 0.18, 10.5, 10.9, 11.1], "optB88-vdW": [-0.32, 0.26, 9.6, 10.1, 10.5], "RPBE": [-0.31, 0.23, 9.9, 10.4, 10.8], "bonds_at_the_saddle": "Ni–C 2.86 Å", "log10_prefactor": 12.5}, {"step": "cyclo[CCHCHCHCH]* → cyclo[CCCHCHCH]* + H*", "times": "2", "rev-vdW-DF2": [0.2, 0.76, 6.9, 8.1, 8.9], "r²SCAN+rVV10": [0.19, 0.83, 6.1, 7.4, 8.3], "optB88-vdW": [0.21, 0.79, 6.6, 7.8, 8.7], "RPBE": [0.29, 0.81, 6.4, 7.7, 8.5], "bonds_at_the_saddle": "C–H 1.85 Å", "log10_prefactor": 14.8}, {"step": "2 H* → H2*", "times": "2", "rev-vdW-DF2": [-0.04, 0.4, 9.3, 10.1, 10.7], "r²SCAN+rVV10": [-0.05, 0.37, 9.7, 10.4, 10.9], "optB88-vdW": [-0.09, 0.4, 9.4, 10.2, 10.7], "RPBE": [-0.01, 0.47, 8.7, 9.6, 10.2], "bonds_at_the_saddle": "H–H 1.59 Å", "log10_prefactor": 13.7}, {"step": "H2* → H2(g)", "times": "2", "rev-vdW-DF2": [0.58, 0.58, 9.0, 9.9, 10.6], "r²SCAN+rVV10": [0.73, 0.73, 7.4, 8.6, 9.5], "optB88-vdW": [0.52, 0.52, 9.7, 10.5, 11.1], "RPBE": [0.37, 0.37, 11.2, 11.7, 12.1], "log10_prefactor": 15.0}, {"step": "Ni* → Ni(s)", "values": "as above"}, {"step": "31/7 Ni2Si(s) → 2/7 Ni31Si12(s) + Si*", "times": "0.3871", "reaction_energy_eV": {"rev-vdW-DF2": 0.79, "r²SCAN+rVV10": 0.94, "optB88-vdW": 0.69, "RPBE": 0.68}}, {"step": "Ni(s) + Si* → NiSi(s)", "reaction_energy_eV": {"rev-vdW-DF2": -0.54, "r²SCAN+rVV10": -0.59, "optB88-vdW": -0.5, "RPBE": -0.42}}, {"step": "31/19 NiSi(s) → 1/19 Ni31Si12(s) + Si*", "times": "0.6129", "reaction_energy_eV": {"rev-vdW-DF2": 0.09, "r²SCAN+rVV10": 0.13, "optB88-vdW": 0.09, "RPBE": -0.04}}]}, "by_thermodynamics": {"about": "Each reactant's most favourable overall reaction by itself or with the film, whatever its rate, among the calculated solids and this network's gases, by rev-vdW-DF2's free energy at 300 °C.", "NiCp2": {"reaction": "12/7 Ni2Si(s) + NiCp2(g) → 1/7 Ni31Si12(s) + 15/2 C(s) + 5/2 CH4(g)", "electronic energy, and free energy at 200, 300 and 400 °C with each gas at 1 bar, in eV": {"rev-vdW-DF2": [-5.71, -6.38, -6.51, -6.63], "r²SCAN+rVV10": [-5.51, -6.18, -6.31, -6.43], "optB88-vdW": [-5.83, -6.5, -6.63, -6.75], "RPBE": [-4.53, -5.2, -5.33, -5.45]}, "agreement": "The functionals agree on the sign at 300 °C, where they differ by up to 1.30 eV, or 21% of its mean size."}, "Si3H8": {"reaction": "3 Ni2Si(s) + Si3H8(g) → 6 NiSi(s) + 4 H2(g)", "electronic energy, and free energy at 200, 300 and 400 °C with each gas at 1 bar, in eV": {"rev-vdW-DF2": [-1.95, -3.32, -3.57, -3.83], "r²SCAN+rVV10": [-1.71, -3.09, -3.33, -3.59], "optB88-vdW": [-1.64, -3.01, -3.25, -3.51], "RPBE": [-1.15, -2.53, -2.77, -3.03]}, "agreement": "The functionals agree on the sign at 300 °C, where they differ by up to 0.80 eV, or 25% of its mean size."}}, "decomposition_in_the_gas": {"method": "Single points in Gaussian bases in our DFT code, on PBE0-D3(BJ) structures, for the single steps that a search with the learned potential OrbMol-v2 found likeliest. Saddles have transition-state theory's rates, and bonds that break without one a ceiling, from rejoining at every collision. The rates are for 10 Pa of the vapour in 100 Pa of N2, and are forward ones alone, so less is lost where the products rejoin. Surfaces, chains and routes of several steps aren't counted, and can be far faster. Against 5 measured rates of silanes' and aluminium alkyls' eliminations at high pressure, the rates were off by a mean factor of 18.1 in ωB97M-V, 19.8 in PBE0-D3(BJ) and 86.0 in r²SCAN-D4. As free-energy barriers, in ωB97M-V, 8 differences between them of over 0.2 eV (0.68 on average) were 29% off, and 100% had the right sign. So ωB97M-V missed our pass mark (tenfold, with differences under 50% off and 85% right in sign). No transition metal's rate was checked, nor the slowing at low pressure. These rates aren't in the simulation.", "NiCp2": {"fastest_at_400_°C": "NiCp2 → NiCp + Cp", "doubts": ["Some of these results are doubtful; see the notes after them."], "log10 of a ceiling on the calculated channels' forward rate per second at 200, 300 and 400 °C": {"ωB97M-V": [-16.3, -10.0, -5.5], "PBE0-D3(BJ)": [-17.3, -10.8, -6.2], "r²SCAN-D4": [-20.6, -13.5, -8.5], "ωB97M(2)": [-19.8, -12.8, -7.9], "CCSD(T)": [-20.6, -13.5, -8.5]}, "notes_on_the_results": {"doubts": ["ωB97M-V's energy of NiCp2 → NiCp + Cp is 38 kJ/mol below CCSD(T)'s 390 (both electronic), so the main value is unsure."]}}, "Si3H8": {"fastest_at_400_°C": "Si3H8 → SiH3SiH + SiH4", "log10 of a ceiling on the calculated channels' forward rate per second at 200, 300 and 400 °C": {"ωB97M-V": [-6.4, -2.3, 0.6], "PBE0-D3(BJ)": [-8.8, -4.2, -1.2], "r²SCAN-D4": [-8.9, -4.2, -1.1], "ωB97M(2)": [-6.9, -2.7, 0.2], "CCSD(T)": [-7.0, -2.7, 0.2]}}}}, "simulated_growth": {"about": "Simulated every 25 °C. Growth is the metal's atoms a nm² in the last cycle, and counts from 0.15. It's unlimited, as in chemical vapour deposition, if it's over 30 or if a dose of the precursor by itself still deposits over a quarter as much after 200 to 1,900 s of it, on the shared steps, which lack any traps or routes that this cycle's add. That deposit may then still be changing, by tenfold or more. What one reactant deposits otherwise is named at about that share, and etching is a net loss of the metal. Such rates assume an endless supply of gas. Self-limited growth needn't be saturated, since the cycle may clear the residues that stop a reactant by itself. A window is where growth is self-limited, the metal's share of the deposit is within 9 at.% of the film's, the precursor doesn't go on depositing with its residues, and no foreign solid is named. One is named only if it's favoured at the end of every dose (in unlimited growth, of the precursor's), among the elements and the incomplete set of compounds, nearly all binary, that were calculated. The face also has to hold over one atom a nm² of each of its foreign elements, even if only in whole ligands, so a solid may be favoured within a window too. Of several, the one that gains most for each of its atoms is named, though another may be more stable. All four functionals put every checked deposition from a halide, a carbonyl or RuO4 too far uphill, by about half of its enthalpy's mean size, so a lack of growth, or etching, may be false even where they agree.", "doubt": "The precursor's carbon has no sink in the model's main runs, so any that stays shuts the face, and limits the growth by assumption. A lack of deposition by the precursor alone, or a window's upper end, is therefore no sign that it's stable. In the other limit, if its carbon can also become graphite with no barrier, which may be too easy, the precursor alone first goes on depositing at 450 °C in rev-vdW-DF2. Only bare C atoms and chains become graphite, so any other fragments can jam the face, and delay that by over 100 K. Near or below the simulated amounts of Si*, DFT's layers rebuild the face or react, so their saturation is unsure, and a real face may go on reacting.", "rev-vdW-DF2": {"outcomes": {"50 to 150 °C": "no growth of Ni2Si", "175 to 200 °C": "no growth of Ni2Si, with solid SiC favoured", "225 to 650 °C": "no growth of Ni2Si, with solid C favoured"}, "°C": [100, 150, 200, 250, 300, 350, 400], "Ni in a cycle": [0, 0, 0.0061, 0, 0, 0, 0], "Si in a cycle": [0, 0, 0.012, 0, 0, 0, 0], "Ni from the precursor alone, with no sink for its carbon": [0, 0, 0, 0, 0, 0, 0], "Ni from the precursor alone, if its residues can form solids, and its carbon graphite, with no barrier": [0, 0, 0, 0, 0, 0, 0.022], "still_changing_in_the_last_cycle": "450 °C", "C left in broken ligands by its first dose": [15, 15, 15, 14, 15, 18, 19], "at_400_°C_where_the_cycles_give_no_growth": {"left_on_each_nm2": {"Si*": 15, "CHCHC*": 2.8, "C2*": 2.7, "cyclo[CCCHCHCH]*": 0.55}, "most_limiting_step": "CHC* + H* → C2H2*, in the dose and purge of Si3H8. Its barrier on the bare face is 0.50 eV. Made ten times faster both ways, it raises the growth a few cycles later from 0.0009 to 0.002, the most of 17 tried that pile up no residue. Over the last 20 of 200 more cycles the mean growth is 0.007 with that haste, and 0.00089 without."}}, "r²SCAN+rVV10": {"outcomes": {"50 to 125 °C": "no growth of Ni2Si", "150 to 325 °C": "no growth of Ni2Si, with solid SiC favoured", "350 to 650 °C": "no growth of Ni2Si, with solid C favoured"}, "°C": [100, 150, 200, 250, 300, 350, 400], "Ni in a cycle": [0, 0, 0, 0, 0, 0, 0], "Si in a cycle": [0, 0, 0.0097, 0, 0, 0, 0], "Ni from the precursor alone, with no sink for its carbon": [0, 0, 0, 0, 0.0071, 0, 0], "Ni from the precursor alone, if its residues can form solids, and its carbon graphite, with no barrier": [0, 0, 0, 0, 0.007, 0, 0.0067], "still_changing_in_the_last_cycle": "200 °C", "C left in broken ligands by its first dose": [12, 13, 13, 12, 15, 15, 14], "at_400_°C_where_the_cycles_give_no_growth": {"left_on_each_nm2": {"Si*": 15, "CHCHC*": 4.0, "C2*": 1.4, "cyclo[CCCHCHCH]*": 0.27}, "most_limiting_step": "CHC* + H* → C2H2*, in the dose and purge of Si3H8. Its barrier on the bare face is 0.50 eV. Made ten times faster both ways, it raises the growth a few cycles later from 0.0015 to 0.0029, the most of 17 tried that pile up no residue. Over the last 20 of 200 more cycles the mean growth is 0.0024 with that haste, and 0.0012 without."}}, "optB88-vdW": {"outcomes": {"50 to 75 °C": "no growth of Ni2Si", "100 °C": "no growth of Ni2Si, with solid C favoured", "125 to 150 °C": "no growth of Ni2Si", "175 °C": "no growth of Ni2Si, with solid SiC favoured", "200 to 650 °C": "no growth of Ni2Si, with solid C favoured"}, "°C": [100, 150, 200, 250, 300, 350, 400], "Ni in a cycle": [0, 0, 0, 0, 0, 0, 0], "Si in a cycle": [0, 0, 0, 0, 0, 0, 0], "Ni from the precursor alone, with no sink for its carbon": [0, 0, 0, 0, 0.0051, 0, 0], "Ni from the precursor alone, if its residues can form solids, and its carbon graphite, with no barrier": [0, 0, 0, 0, 0.0054, 0.0065, 0.025], "still_changing_in_the_last_cycle": "175 °C", "C left in broken ligands by its first dose": [15, 15, 14, 14, 16, 20, 18], "at_400_°C_where_the_cycles_give_no_growth": {"left_on_each_nm2": {"Si*": 15, "C2*": 2.1, "cyclo[CCCHCHCH]*": 1.6, "CHCHC*": 1.6}, "most_limiting_step": "None was found within a few cycles, but making CHCHC* → CHC* + CH* ten times faster both ways helps later. Over the last 20 of 200 more cycles the mean growth is 0.00069 with that haste, and 0.00027 without. No other step was followed so long."}}, "RPBE": {"outcomes": {"50 to 575 °C": "no growth of Ni2Si", "600 to 650 °C": "no growth of Ni2Si, with solid C favoured"}, "°C": [100, 150, 200, 250, 300, 350, 400], "Ni in a cycle": [0, 0, 0, 0, 0, 0, 0], "Si in a cycle": [0, 0, 0, 0, 0, 0, 0], "Ni from the precursor alone, with no sink for its carbon": [0, 0, 0, 0, 0, 0, 0], "Ni from the precursor alone, if its residues can form solids, and its carbon graphite, with no barrier": [0, 0, 0, 0, 0, 0, 0], "C left in broken ligands by its first dose": [0, 0, 0, 0, 0, 0, 0], "at_400_°C_where_the_cycles_give_no_growth": {"left_on_each_nm2": {"Si*": 15}, "most_limiting_step": "NiCp2* → Ni(cyclo[CCHCHCHCH])(Cp)* + H*, in the dose and purge of NiCp2. Its barrier on the bare face is 1.12 eV. Made ten times faster both ways, it raises the growth a few cycles later from 7.3e-05 to 0.00056, the most of 18 tried that pile up no residue. Over the last 20 of 200 more cycles the mean growth is 0.00046 with that haste, and 7.1e-05 without."}}, "rev-vdW-DF2, if every adsorbate crowds every other": {"50 to 500 °C": "no growth of Ni2Si", "525 °C": "no growth of Ni2Si; the precursor by itself deposits more if its residues can form Ni3C (which is unstable to its elements at 300 °C, and so stands for an impure film)", "550 to 575 °C": "no growth of Ni2Si", "600 to 650 °C": "no growth of Ni2Si; the precursor by itself deposits more if its residues can form Ni3C (which is unstable to its elements at 300 °C, and so stands for an impure film)"}}, "one_simulated_cycle": {"about": "Cycle 100 of rev-vdW-DF2's simulation at 400 °C, on each nm². Only the largest amounts are given.", "doses": [{"dose": "NiCp2", "gases_given_off_less_taken_up": {}, "left_after_its_purge": {"Si*": 15, "CHCHC*": 2.8, "C2*": 2.7, "cyclo[CCCHCHCH]*": 0.55}, "change_in_solids": {}}, {"dose": "Si3H8", "gases_given_off_less_taken_up": {}, "left_after_its_purge": {"Si*": 15, "CHCHC*": 2.8, "C2*": 2.7, "cyclo[CCCHCHCH]*": 0.55}, "change_in_solids": {}}]}, "simulated_window_up_to_400_°C": {"rev-vdW-DF2": "none", "r²SCAN+rVV10": "none", "optB88-vdW": "none", "RPBE": "none", "agreement": "No functional has one.", "rev-vdW-DF2, if every adsorbate crowds every other": "none"}}